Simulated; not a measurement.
{"material": "Pt(001) on SiO₂(0001) (quartz structure)", "family": "metal films on oxides and halides", "design": {"metal": "Pt(001)", "substrate": "SiO2(0001)"}, "interface": "Pt(001) on SiO₂(0001) (quartz structure)", "metal_structure": "fcc", "model": "A clean film on a clean face, at 0 K. It is strained to a common cell with at least six of its atoms to a layer, and never to a smaller one or a multiple of that, even where the two lattices match, so it usually meets the face at many different sites. The work of adhesion is the work to part them, or twice the metal's surface energy if that is less. The contact angle follows from it by the Young–Dupré equation.", "method": "r²SCAN+rVV10 with PAW, in the DFT code. The learned potential PET-MAD searched for the face's reconstruction and the film's placing, and DFT relaxed the lowest that it found, with the ceramic's lower half held and the film's outer layers rigid. There is no dipole correction. The metal's surface energy is for the film's own strain, by r²SCAN+rVV10, with its own PAW datasets and a smooth cutoff centred on 570 eV. The crystal was strained in the plane as the film is, and its planes' spacing was relaxed. A slab of eight such planes, with one cell in the plane and so no room to reconstruct, was relaxed, and counted from that crystal. With no strain that method gives 2.49 J/m², against 2.50 at 450 eV in the DFT code. Each material's crystal and the ceramic's surface energy were calculated once beforehand, and aren't among this design's timed runs. The crystals are from the DFT code, and a surface energy whose method isn't given above is from the DFT code.", "check_against_measurements": {"summary": "The work of adhesion was compared with published wetting, mostly read at second hand (Harding 1970, Ogino 1973, Li 1992, Gladkikh 2015, and others). Nearly all is of liquid drops, whose works were divided by 0.78, the median ratio of the liquids' measured tensions to the calculated surface energies. On 46 pairs, changes were 0.73 J/m² off, against 0.84 for predicting none, but changes of substrate alone were no better than predicting none, and Fe, Co and Ni on silica came out about 1 J/m² too low. So the least change is supported only for a change of metal. A single contact angle, fitted to all pairs, does better, at 0.60. Pairs that reacted in the laboratory were left out, though some are allowed here, such as Ti on MgO. The angle was not scored, and the height and the barrier are unchecked. Three pairs that were found later, on Y₂O₃ and BaTiO₃, were missed by 0.4 to 0.6 J/m², and leave those figures nearly as they are. Only 16 of the listed crystals were compared, so the rest are unchecked, as are films of Sb, Bi and compounds.", "properties": {"work of adhesion": {"bar": "missed, with an error in a change of 0.73 J/m² where at most 0.45 was allowed, and 73% of signs right where 80% were needed", "least_change_taken_as_resolved": "0.8 J/m²"}}, "failed": {"a work of adhesion's change between two substrates": "an error in a change of 0.68 J/m², against a bar of 0.45 and 0.60 for predicting no change"}}, "caution": "Some of these results are doubtful; see the notes after them.", "work_of_adhesion_J_per_m2": 0.38, "work_to_part_J_per_m2": 0.38, "work_to_part_before_sides_relax_J_per_m2": 0.39, "work_to_part_by_PET_MAD_J_per_m2": 0.04, "given_back_as_sides_relax_J_per_m2": {"film": 0.0, "ceramic": 0.0}, "contact_angle_degrees": 148, "metal_surface_energy_J_per_m2": 2.55, "ceramic_surface_energy_mean_of_both_faces_J_per_m2": 0.79, "first_layer_above_highest_ceramic_atom_angstrom": 2.99, "first_layer_to_nearest_ceramic_atom": {"Pt–O": {"least_angstrom": 2.99, "mean_angstrom": 3.28, "film_atoms": 15, "film_atoms_near_the_least": 10, "near_means_within_angstrom": 0.35}, "Pt–Si": {"least_angstrom": 3.64, "mean_angstrom": 3.89, "film_atoms": 15, "film_atoms_near_the_least": 11, "near_means_within_angstrom": 0.35}}, "in_the_top_angstrom_of_a_cell_of_the_bare_face": "3 O and 2 Si", "area_angstrom2": 123.4, "film_principal_strains": [0.0532, 0.0135], "angle_as_laid_between_film_shortest_in_plane_bond_and_face_shortest_repeat_degrees": 0.0, "k_mesh": [3, 2, 1], "electron_barrier_with_HSE06_edges_eV": 3.34, "ceramic_HSE06_gap_on_its_mesh_eV": 7.91, "barrier_range_over_the_middle_atoms_eV": 0.12, "barrier_definition": "The bulk's HSE06 conduction edge, lined up on the electrostatic potential at the slab's middle atoms, less the slab's r²SCAN+rVV10 Fermi level. The range is the span of those atoms' line-ups. That span is between single sites of a thin, relaxed slab, and isn't the mean's error. In 173 test designs the innermost atoms alone moved the mean by at most about 0.25 eV.", "structure_relaxed_by_PET_MAD": {"cell_angstrom": [[-7.309, 4.22, 0.0], [-7.309, -12.66, 0.0], [0.0, 0.0, 33.469]], "elements": ["O", "O", "O", "O", "O", "O", "Si", "Si", "Si", "Si", "Si", "Si", "O", "O", "O", "O", "O", "O", "O", "O", "O", "O", "O", "O", "Si", "Si", "Si", "Si", "Si", "Si", "O", "O", "O", "O", "O", "O", "O", "O", "O", "O", "O", "O", "Si", "Si", "Si", "Si", "Si", "Si", "O", "O", "O", "O", "O", "O", "O", "O", "O", "O", "O", "O", "Si", "Si", "Si", "Si", "Si", "Si", "O", "O", "O", "O", "O", "O", "O", "O", "O", "O", "O", "O", "Si", "Si", "Si", "Si", "Si", "Si", "O", "O", "O", "O", "O", "O", "O", "O", "O", "O", "O", "O", "Si", "Si", "Si", "Si", "Si", "Si", "O", "O", "O", "O", "O", "O", "O", "O", "O", "O", "O", "O", "Si", "Si", "Si", "Si", "Si", "Si", "O", "O", "O", "O", "O", "O", "O", "O", "O", "O", "O", "O", "Si", "Si", "Si", "Si", "Si", "Si", "O", "O", "O", "O", "O", "O", "O", "O", "O", "O", "O", "O", "Si", "Si", "Si", "Si", "Si", "Si", "O", "O", "O", "O", "O", "O", "Pt", "Pt", "Pt", "Pt", "Pt", "Pt", "Pt", "Pt", "Pt", "Pt", "Pt", "Pt", "Pt", "Pt", "Pt", "Pt", "Pt", "Pt", "Pt", "Pt", "Pt", "Pt", "Pt", "Pt", "Pt", "Pt", "Pt", "Pt", "Pt", "Pt", "Pt", "Pt", "Pt", "Pt", "Pt", "Pt", "Pt", "Pt", "Pt", "Pt", "Pt", "Pt", "Pt", "Pt", "Pt", "Pt", "Pt", "Pt", "Pt", "Pt", "Pt", "Pt", "Pt", "Pt", "Pt", "Pt", "Pt", "Pt", "Pt", "Pt"], "positions_angstrom": [[-12.771, -6.153, 5.584], [-10.335, -10.373, 5.584], [-10.335, -1.933, 5.584], [-7.899, -6.153, 5.584], [-7.899, 2.287, 5.584], [-5.462, -1.933, 5.584], [-6.052, -8.987, 6.124], [-10.925, -8.987, 6.124], [-3.616, -4.767, 6.124], [-8.488, -4.767, 6.124], [-1.179, -0.547, 6.124], [-6.052, -0.547, 6.124], [-9.962, -7.763, 5.731], [-7.525, -11.983, 5.731], [-7.525, -3.543, 5.731], [-5.089, -7.763, 5.731], [-5.089, 0.677, 5.731], [-2.652, -3.543, 5.731], [-7.515, -8.72, 5.5], [-12.387, -8.72, 5.5], [-5.078, -4.5, 5.5], [-9.951, -4.5, 5.5], [-2.642, -0.28, 5.5], [-7.515, -0.28, 5.5], [-8.427, -7.563, 6.151], [-13.3, -7.563, 6.151], [-5.991, -3.343, 6.151], [-10.864, -3.343, 6.151], [-3.554, 0.877, 6.151], [-8.427, 0.877, 6.151], [-8.633, -4.883, 7.738], [-6.196, -9.103, 7.738], [-6.196, -0.663, 7.738], [-3.76, -4.883, 7.738], [-11.069, -9.103, 7.738], [-1.324, -0.663, 7.738], [-8.295, -7.615, 7.778], [-13.168, -7.615, 7.778], [-5.859, -3.395, 7.778], [-10.732, -3.395, 7.778], [-3.422, 0.825, 7.778], [-8.295, 0.825, 7.778], [-7.375, -8.571, 8.711], [-12.248, -8.571, 8.711], [-4.939, -4.351, 8.711], [-9.812, -4.351, 8.711], [-2.503, -0.132, 8.711], [-7.375, -0.132, 8.711], [-10.775, -5.514, 9.27], [-8.338, -9.734, 9.27], [-8.338, -1.294, 9.27], [-5.902, -5.514, 9.27], [-5.902, 2.926, 9.27], [-3.466, -1.294, 9.27], [-6.67, -7.883, 9.984], [-11.543, -7.883, 9.984], [-4.233, -3.663, 9.984], [-9.106, -3.663, 9.984], [-1.797, 0.557, 9.984], [-6.67, 0.557, 9.984], [-6.011, -6.518, 10.525], [-10.884, -6.518, 10.525], [-3.574, -2.298, 10.525], [-8.447, -2.298, 10.525], [-8.447, -10.738, 10.525], [-6.011, 1.922, 10.525], [-9.405, -6.737, 11.128], [-6.968, -10.957, 11.128], [-6.968, -2.517, 11.128], [-4.532, -6.737, 11.128], [-4.532, 1.703, 11.128], [-2.095, -2.517, 11.128], [-6.96, -5.953, 11.708], [-11.833, -5.953, 11.708], [-4.524, -1.733, 11.708], [-9.397, -1.733, 11.708], [-9.397, -10.173, 11.708], [-6.96, 2.487, 11.708], [-8.44, -6.179, 12.306], [-6.004, -10.399, 12.306], [-6.004, -1.959, 12.306], [-3.567, -6.179, 12.306], [-10.876, -10.398, 12.306], [-1.131, -1.959, 12.306], [-8.937, -4.78, 12.942], [-6.502, -9.002, 12.948], [-6.502, -0.562, 12.946], [-4.065, -4.78, 12.941], [-11.371, -8.998, 12.941], [-1.627, -0.56, 12.945], [-8.428, -7.3, 13.482], [-13.3, -7.299, 13.482], [-5.992, -3.08, 13.481], [-10.863, -3.079, 13.483], [-3.556, 1.141, 13.482], [-8.427, 1.141, 13.482], [-7.49, -8.452, 14.102], [-12.359, -8.451, 14.097], [-5.053, -4.233, 14.097], [-9.923, -4.231, 14.099], [-2.617, -0.011, 14.099], [-7.488, -0.01, 14.102], [-10.768, -5.481, 14.67], [-8.338, -9.699, 14.674], [-8.336, -1.256, 14.676], [-5.902, -5.481, 14.664], [-5.898, 2.959, 14.662], [-3.466, -1.26, 14.663], [-6.705, -7.837, 15.375], [-11.57, -7.841, 15.37], [-4.263, -3.623, 15.369], [-9.131, -3.62, 15.37], [-1.833, 0.602, 15.375], [-6.697, 0.603, 15.373], [-6.165, -6.43, 15.929], [-11.033, -6.436, 15.93], [-3.727, -2.215, 15.924], [-8.599, -2.215, 15.934], [-8.602, -10.654, 15.935], [-6.16, 2.01, 15.926], [-9.762, -6.775, 16.89], [-7.327, -10.995, 16.89], [-7.328, -2.551, 16.894], [-4.89, -6.766, 16.884], [-4.884, 1.678, 16.882], [-2.45, -2.549, 16.875], [-7.204, -5.666, 16.918], [-12.077, -5.676, 16.918], [-4.771, -1.459, 16.913], [-9.646, -1.463, 16.924], [-9.638, -9.894, 16.929], [-7.2, 2.773, 16.914], [-9.653, -6.849, 18.509], [-7.214, -11.068, 18.508], [-7.214, -2.625, 18.513], [-4.779, -6.844, 18.502], [-4.778, 1.594, 18.5], [-2.337, -2.624, 18.493], [-11.11, -6.625, 19.172], [-8.667, -10.847, 19.18], [-8.669, -2.4, 19.18], [-6.237, -6.629, 19.165], [-6.236, 1.81, 19.162], [-3.793, -2.407, 19.16], [-9.066, -8.273, 18.962], [-13.931, -8.273, 18.954], [-6.629, -4.053, 18.958], [-11.498, -4.051, 18.947], [-4.188, 0.167, 18.938], [-9.058, 0.171, 18.941], [-9.63, -9.719, 18.537], [-7.192, 2.947, 18.522], [-7.196, -5.495, 18.527], [-12.067, -5.495, 18.524], [-4.756, -1.278, 18.519], [-9.631, -1.274, 18.53], [-6.255, -9.901, 19.071], [-11.128, -9.908, 19.08], [-3.82, -5.682, 19.075], [-8.694, -5.682, 19.071], [-1.382, -1.458, 19.062], [-6.251, -1.463, 19.074], [-18.52, -13.428, 22.328], [-17.054, -10.903, 22.342], [-15.587, -8.362, 22.332], [-14.133, -5.835, 22.327], [-19.972, -15.965, 22.335], [-16.084, -14.832, 22.316], [-14.618, -12.307, 22.34], [-13.153, -9.764, 22.327], [-11.696, -7.239, 22.322], [-17.541, -17.37, 22.336], [-20.957, -12.021, 22.331], [-19.491, -9.492, 22.345], [-18.026, -6.957, 22.332], [-16.571, -4.427, 22.328], [-22.413, -14.555, 22.333], [-20.469, -13.996, 24.147], [-19.007, -11.469, 24.148], [-17.543, -8.927, 24.145], [-16.078, -6.396, 24.146], [-14.621, -3.866, 24.146], [-18.029, -15.401, 24.146], [-16.569, -12.876, 24.146], [-15.107, -10.335, 24.145], [-13.64, -7.804, 24.144], [-12.185, -5.273, 24.146], [-15.596, -16.807, 24.147], [-14.137, -14.28, 24.147], [-12.671, -11.74, 24.146], [-11.207, -9.209, 24.145], [-9.748, -6.68, 24.147], [-18.519, -13.434, 26.006], [-17.057, -10.902, 26.006], [-15.596, -8.37, 26.006], [-14.134, -5.838, 26.006], [-19.981, -15.966, 26.006], [-16.083, -14.84, 26.006], [-14.621, -12.308, 26.006], [-13.159, -9.776, 26.006], [-11.697, -7.244, 26.006], [-17.545, -17.372, 26.006], [-20.956, -12.027, 26.006], [-19.494, -9.495, 26.006], [-18.032, -6.963, 26.006], [-16.57, -4.431, 26.006], [-22.417, -14.559, 26.006], [-20.468, -13.996, 27.969], [-19.006, -11.464, 27.969], [-17.545, -8.932, 27.969], [-16.083, -6.401, 27.969], [-14.621, -3.869, 27.969], [-18.032, -15.403, 27.969], [-16.57, -12.871, 27.969], [-15.108, -10.339, 27.969], [-13.646, -7.807, 27.969], [-12.185, -5.275, 27.969], [-15.596, -16.81, 27.969], [-14.134, -14.278, 27.969], [-12.672, -11.746, 27.969], [-11.21, -9.214, 27.969], [-9.748, -6.682, 27.969]]}, "structure_relaxed_by_DFT": {"cell_angstrom": [[-7.309, 4.22, 0.0], [-7.309, -12.66, 0.0], [0.0, 0.0, 33.469]], "elements": ["O", "O", "O", "O", "O", "O", "Si", "Si", "Si", "Si", "Si", "Si", "O", "O", "O", "O", "O", "O", "O", "O", "O", "O", "O", "O", "Si", "Si", "Si", "Si", "Si", "Si", "O", "O", "O", "O", "O", "O", "O", "O", "O", "O", "O", "O", "Si", "Si", "Si", "Si", "Si", "Si", "O", "O", "O", "O", "O", "O", "O", "O", "O", "O", "O", "O", "Si", "Si", "Si", "Si", "Si", "Si", "O", "O", "O", "O", "O", "O", "O", "O", "O", "O", "O", "O", "Si", "Si", "Si", "Si", "Si", "Si", "O", "O", "O", "O", "O", "O", "O", "O", "O", "O", "O", "O", "Si", "Si", "Si", "Si", "Si", "Si", "O", "O", "O", "O", "O", "O", "O", "O", "O", "O", "O", "O", "Si", "Si", "Si", "Si", "Si", "Si", "O", "O", "O", "O", "O", "O", "O", "O", "O", "O", "O", "O", "Si", "Si", "Si", "Si", "Si", "Si", "O", "O", "O", "O", "O", "O", "O", "O", "O", "O", "O", "O", "Si", "Si", "Si", "Si", "Si", "Si", "O", "O", "O", "O", "O", "O", "Pt", "Pt", "Pt", "Pt", "Pt", "Pt", "Pt", "Pt", "Pt", "Pt", "Pt", "Pt", "Pt", "Pt", "Pt", "Pt", "Pt", "Pt", "Pt", "Pt", "Pt", "Pt", "Pt", "Pt", "Pt", "Pt", "Pt", "Pt", "Pt", "Pt", "Pt", "Pt", "Pt", "Pt", "Pt", "Pt", "Pt", "Pt", "Pt", "Pt", "Pt", "Pt", "Pt", "Pt", "Pt", "Pt", "Pt", "Pt", "Pt", "Pt", "Pt", "Pt", "Pt", "Pt", "Pt", "Pt", "Pt", "Pt", "Pt", "Pt"], "positions_angstrom": [[-12.771, -6.153, 5.584], [-10.335, -10.373, 5.584], [-10.335, -1.933, 5.584], [-7.899, -6.153, 5.584], [-7.899, 2.287, 5.584], [-5.462, -1.933, 5.584], [-6.052, -8.987, 6.124], [-10.925, -8.987, 6.124], [-3.616, -4.767, 6.124], [-8.488, -4.767, 6.124], [-1.179, -0.547, 6.124], [-6.052, -0.547, 6.124], [-9.962, -7.763, 5.731], [-7.525, -11.983, 5.731], [-7.525, -3.543, 5.731], [-5.089, -7.763, 5.731], [-5.089, 0.677, 5.731], [-2.652, -3.543, 5.731], [-7.515, -8.72, 5.5], [-12.387, -8.72, 5.5], [-5.078, -4.5, 5.5], [-9.951, -4.5, 5.5], [-2.642, -0.28, 5.5], [-7.515, -0.28, 5.5], [-8.427, -7.563, 6.151], [-13.3, -7.563, 6.151], [-5.991, -3.343, 6.151], [-10.864, -3.343, 6.151], [-3.554, 0.877, 6.151], [-8.427, 0.877, 6.151], [-8.633, -4.883, 7.738], [-6.196, -9.103, 7.738], [-6.196, -0.663, 7.738], [-3.76, -4.883, 7.738], [-11.069, -9.103, 7.738], [-1.324, -0.663, 7.738], [-8.295, -7.615, 7.778], [-13.168, -7.615, 7.778], [-5.859, -3.395, 7.778], [-10.732, -3.395, 7.778], [-3.422, 0.825, 7.778], [-8.295, 0.825, 7.778], [-7.375, -8.571, 8.711], [-12.248, -8.571, 8.711], [-4.939, -4.351, 8.711], [-9.812, -4.351, 8.711], [-2.503, -0.132, 8.711], [-7.375, -0.132, 8.711], [-10.775, -5.514, 9.27], [-8.338, -9.734, 9.27], [-8.338, -1.294, 9.27], [-5.902, -5.514, 9.27], [-5.902, 2.926, 9.27], [-3.466, -1.294, 9.27], [-6.67, -7.883, 9.984], [-11.543, -7.883, 9.984], [-4.233, -3.663, 9.984], [-9.106, -3.663, 9.984], [-1.797, 0.557, 9.984], [-6.67, 0.557, 9.984], [-6.011, -6.518, 10.525], [-10.884, -6.518, 10.525], [-3.574, -2.298, 10.525], [-8.447, -2.298, 10.525], [-8.447, -10.738, 10.525], [-6.011, 1.922, 10.525], [-9.405, -6.737, 11.128], [-6.968, -10.957, 11.128], [-6.968, -2.517, 11.128], [-4.532, -6.737, 11.128], [-4.532, 1.703, 11.128], [-2.095, -2.517, 11.128], [-6.96, -5.953, 11.708], [-11.833, -5.953, 11.708], [-4.524, -1.733, 11.708], [-9.397, -1.733, 11.708], [-9.397, -10.173, 11.708], [-6.96, 2.487, 11.708], [-8.44, -6.179, 12.306], [-6.004, -10.399, 12.306], [-6.004, -1.959, 12.306], [-3.567, -6.179, 12.306], [-10.876, -10.398, 12.306], [-1.131, -1.959, 12.306], [-8.935, -4.773, 12.927], [-6.497, -8.992, 12.928], [-6.499, -0.552, 12.927], [-4.062, -4.773, 12.927], [-11.37, -8.991, 12.927], [-1.624, -0.552, 12.928], [-8.434, -7.302, 13.475], [-13.306, -7.302, 13.475], [-5.998, -3.083, 13.474], [-10.87, -3.083, 13.475], [-3.561, 1.138, 13.474], [-8.434, 1.137, 13.474], [-7.495, -8.46, 14.088], [-12.367, -8.46, 14.087], [-5.059, -4.24, 14.087], [-9.931, -4.24, 14.088], [-2.622, -0.019, 14.087], [-7.495, -0.02, 14.088], [-10.777, -5.503, 14.622], [-8.344, -9.722, 14.617], [-8.341, -1.283, 14.621], [-5.908, -5.502, 14.618], [-5.904, 2.936, 14.617], [-3.471, -1.282, 14.615], [-6.709, -7.853, 15.36], [-11.579, -7.855, 15.358], [-4.271, -3.635, 15.357], [-9.142, -3.636, 15.358], [-1.836, 0.587, 15.359], [-6.705, 0.585, 15.357], [-6.164, -6.438, 15.902], [-11.035, -6.442, 15.904], [-3.727, -2.219, 15.898], [-8.599, -2.222, 15.902], [-8.6, -10.658, 15.901], [-6.162, 1.999, 15.9], [-9.75, -6.766, 16.84], [-7.309, -10.978, 16.829], [-7.314, -2.546, 16.837], [-4.874, -6.76, 16.831], [-4.874, 1.678, 16.832], [-2.436, -2.539, 16.826], [-7.203, -5.664, 16.872], [-12.076, -5.67, 16.874], [-4.768, -1.447, 16.867], [-9.641, -1.451, 16.871], [-9.638, -9.883, 16.871], [-7.202, 2.771, 16.868], [-9.637, -6.843, 18.464], [-7.198, -11.061, 18.453], [-7.199, -2.618, 18.461], [-4.76, -6.838, 18.456], [-4.763, 1.598, 18.457], [-2.323, -2.616, 18.451], [-11.101, -6.631, 19.109], [-8.662, -10.859, 19.096], [-8.665, -2.409, 19.106], [-6.226, -6.635, 19.097], [-6.228, 1.807, 19.101], [-3.79, -2.419, 19.091], [-9.036, -8.268, 18.888], [-13.899, -8.264, 18.872], [-6.6, -4.045, 18.887], [-11.467, -4.044, 18.879], [-4.158, 0.173, 18.877], [-9.027, 0.178, 18.872], [-9.619, -9.712, 18.485], [-7.181, 2.953, 18.481], [-7.183, -5.489, 18.485], [-12.056, -5.487, 18.486], [-4.745, -1.27, 18.481], [-9.618, -1.263, 18.482], [-6.25, -9.882, 19.011], [-11.122, -9.886, 19.01], [-3.813, -5.659, 19.01], [-8.685, -5.666, 19.014], [-1.376, -1.438, 19.004], [-6.249, -1.442, 19.008], [-18.519, -13.429, 22.092], [-17.057, -10.908, 22.108], [-15.594, -8.371, 22.1], [-14.138, -5.842, 22.097], [-19.978, -15.971, 22.109], [-16.083, -14.838, 22.088], [-14.627, -12.314, 22.097], [-13.159, -9.769, 22.099], [-11.704, -7.256, 22.09], [-17.547, -17.368, 22.104], [-20.955, -12.029, 22.098], [-19.495, -9.493, 22.111], [-18.034, -6.967, 22.104], [-16.573, -4.436, 22.102], [-22.419, -14.558, 22.112], [-20.467, -13.997, 23.909], [-19.008, -11.469, 23.909], [-17.545, -8.932, 23.909], [-16.082, -6.402, 23.909], [-14.623, -3.872, 23.909], [-18.03, -15.4, 23.908], [-16.571, -12.877, 23.909], [-15.109, -10.341, 23.907], [-13.646, -7.808, 23.909], [-12.186, -5.281, 23.907], [-15.597, -16.807, 23.909], [-14.137, -14.281, 23.908], [-12.677, -11.744, 23.907], [-11.211, -9.215, 23.909], [-9.754, -6.683, 23.906], [-18.52, -13.435, 25.723], [-17.058, -10.903, 25.723], [-15.597, -8.371, 25.723], [-14.135, -5.839, 25.723], [-19.982, -15.967, 25.723], [-16.084, -14.842, 25.723], [-14.622, -12.31, 25.723], [-13.16, -9.778, 25.723], [-11.698, -7.246, 25.723], [-17.546, -17.374, 25.723], [-20.957, -12.028, 25.723], [-19.495, -9.497, 25.723], [-18.033, -6.965, 25.723], [-16.571, -4.433, 25.723], [-22.418, -14.56, 25.723], [-20.47, -13.998, 27.686], [-19.008, -11.466, 27.686], [-17.546, -8.934, 27.686], [-16.084, -6.402, 27.686], [-14.622, -3.87, 27.686], [-18.033, -15.404, 27.686], [-16.571, -12.872, 27.686], [-15.109, -10.341, 27.686], [-13.648, -7.809, 27.686], [-12.186, -5.277, 27.686], [-15.597, -16.811, 27.686], [-14.135, -14.279, 27.686], [-12.673, -11.747, 27.686], [-11.211, -9.215, 27.686], [-9.749, -6.683, 27.686]]}, "notes_on_the_results": {"warnings": ["To fit the cell, the film's area is enlarged by over 5%. The metal's surface energy is that strained film's. The comparison with measurements used unstrained ones, so it doesn't test this one.", "The work to part, the contact angle and any cap on the work of adhesion are the strained film's too. A thick film or a drop would shed the strain, and its values would need a less strained cell."]}, "run_times": ["search of a film's placings with PET-MAD (222 atoms): 118 s on 16 vCPUs (AMD EPYC).", "r²SCAN+rVV10 relaxation of a slab, 5 runs (60 to 222 atoms): 84 to 2,013 s each on 16 vCPUs (AMD EPYC, Intel Xeon).", "r²SCAN+rVV10 relaxation of a joined cell (222 atoms): 297 s on 32 vCPUs (AMD EPYC).", "r²SCAN+rVV10 relaxation of a bare slab, 2 runs (162 atoms): 250 to 335 s each on 16 vCPUs (Intel Xeon).", "r²SCAN+rVV10 relaxation of a bare film in the DFT code, 2 runs (60 atoms): 173 to 535 s each on 16 vCPUs (AMD EPYC, Intel Xeon).", "r²SCAN+rVV10 single point of a crystal (9 atoms): 4 s on 16 vCPUs (AMD EPYC).", "HSE06 single point of a crystal (9 atoms): 8 s on 16 vCPUs (AMD EPYC).", "r²SCAN+rVV10 single point of a joined cell (222 atoms): 81 s on 32 vCPUs (AMD EPYC).", "r²SCAN+rVV10 relaxation of a metal's crystal and slab, 2 runs (8 atoms): 18 to 38 s each on 16 vCPUs (AMD EPYC)."]}